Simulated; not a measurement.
{"formula": "PbCoHBP2O9", "space_group": "P-1", "property": "magnetic ground state among collinear orders", "method": {"name": "r²SCAN+U (U = 2.3 eV on Co)", "program": "dft", "known_error": "On oxides and halides with a U in our tests, it told rightly whether a magnet has a net moment or is an antiferromagnet in 158 of 184, missed measured ordered moments by 0.3 μB on average, and gave an order to 10 of 11 that really have none. Its competing phases and elements may have used any of our builds. Put on one zero, their energies agreed within 0.13 meV per atom in nine of ten, but about one magnetic run in fifty ended in another state."}, "notes": ["The moments are spins alone, and a site's is that within a sphere whose radius is about 0.4 of its atom's shortest bond.", "The values with spin–orbit coupling rest on a further run, with no atom moved and the spins started along c. All the others leave it out.", "In our tests on oxides, the gap in r²SCAN with a U missed measured ones by 0.5 eV on average, and was about as often too wide as too narrow."], "caution": "Some of these results are doubtful; see the notes after them.", "structure": {"cell": {"a": 5.222, "b": 7.888, "c": 8.401, "alpha": 89.96, "beta": 79.36, "gamma": 87.75}, "sites": [["Pb", "2i", 0.2312, 0.3047, 0.0808], ["Co", "2i", 0.2311, 0.8016, 0.1977], ["H", "2i", 0.0227, 0.8332, 0.5006], ["B", "2i", 0.3749, 0.7457, 0.5452], ["P", "2i", 0.2723, 0.9352, 0.8191], ["P", "2i", 0.3066, 0.4306, 0.7044], ["O", "2i", 0.0115, 0.0302, 0.1998], ["O", "2i", 0.0595, 0.3734, 0.8144], ["O", "2i", 0.1994, 0.815, 0.4429], ["O", "2i", 0.2346, 0.6082, 0.6424], ["O", "2i", 0.2783, 0.7898, 0.942], ["O", "2i", 0.377, 0.3117, 0.554], ["O", "2i", 0.4003, 0.093, 0.8659], ["O", "2i", 0.444, 0.8716, 0.656], ["O", "2i", 0.4709, 0.5675, 0.2006]], "relaxed_in": "r²SCAN+U (U = 2.3 eV on Co)", "starting_structure": "a calculated one from the Materials Project"}, "values": {"magnetic_order": "antiferromagnetic", "kind_of_order_is_decided_in_this_method": true, "net_moment_μB_per_formula_unit": 0.0, "site_moments_μB": {"Co": [2.63, -2.63]}, "with_spin_orbit": {"sizes_of_spin_moments_μB": {"Co": 2.63}}, "without_it_on_the_same_k_points": {"sizes_of_spin_moments_μB": {"Co": 2.63}}, "list_of_orders": [{"order": "spins opposed in none of the Co–Co pairs at 5.09 Å, all at 5.22 Å, all at 6.03 Å and all at 6.09 Å", "energy_meV_per_magnetic_atom": -0.6}, {"order": "the ground state's order (spins opposed in all of the Co–Co pairs at 5.09 Å, none at 5.22 Å, all at 6.03 Å and all at 6.09 Å)", "energy_meV_per_magnetic_atom": -0.6}, {"order": "spins opposed in none of the Co–Co pairs at 5.09 Å, all at 5.22 Å, none at 6.03 Å and none at 6.09 Å", "energy_meV_per_magnetic_atom": -0.6}, {"order": "spins opposed in all of the Co–Co pairs at 5.09 Å, none at 5.22 Å, none at 6.03 Å and none at 6.09 Å", "energy_meV_per_magnetic_atom": -0.6}, {"order": "parallel spins", "energy_meV_per_magnetic_atom": 0}]}, "ground_state": {"method": "r²SCAN+U", "program": "dft", "energy_above_hull_meV_per_atom": 0}, "notes_on_the_results": {"notes": ["By their coarse meshes of k-points, the list's energies can be several meV off.", "The lowest orders that were compared lie within 1 meV per magnetic atom of each other, so in this method the crystal would order only below about 10 K, if at all, unless other pairs of spins couple more strongly.", "Spins are opposed in all of the Co–Co pairs at 5.09 Å and in none at 5.22 Å. The spins form alternating (001) layers, 3.3 to 5.0 Å apart.", "This is the lowest state found from 17 collinear starts. The list's distances and energies, per Co, are from rougher runs with fewer k-points, on the structure relaxed from parallel spins. With the full k-points, and relaxed only where that promised a gain, this state lies 0.6 meV per Co below parallel spins. Relaxing this order promised next to no gain, so its structure is the one to which the parallel start relaxed. The list leaves out further states, from −0.6 up.", "The electrons with a U may settle in several states, and this is the lowest that a search found in this cell."]}}